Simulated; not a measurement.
{"formula": "C14H10O2N2Cl2", "space_group": "P-1", "property": "spin–orbit splittings at the band edges", "method": {"name": "r²SCAN with spin–orbit coupling", "program": "dft", "known_error": "In our tests on 11 semiconductors with no atom heavier than tellurium, r²SCAN's split-off energies were typically 5% under the measured ones (in Carrier and Wei, arXiv:cond-mat/0403409), while its gaps are usually too narrow, and its spin splittings have had only one test against measurement (Sakano et al., arXiv:1205.3005)."}, "notes": ["The bands, and so the gap, were made self-consistent with spin–orbit coupling, with no atom moved.", "The crystal has an inversion, which with time reversal keeps every level twofold, so no band's spins are split.", "Coordinates of k are in the reciprocal axes of the conventional cell.", "The remaining notes are on the crystal's structure and ground state.", "In a crystal of molecules, the gap in r²SCAN+rVV10 was typically 35 to 45% narrower than by G₀W₀ in our tests."], "structure": {"cell": {"a": 4.79, "b": 5.787, "c": 11.512, "alpha": 91.98, "beta": 84.92, "gamma": 90.97}, "sites": [["C", "2i", 0.064, 0.2986, 0.3336], ["C", "2i", 0.0783, 0.3479, 0.8093], ["C", "2i", 0.1329, 0.4955, 0.1533], ["C", "2i", 0.1452, 0.5474, 0.6268], ["C", "2i", 0.1679, 0.1749, 0.8902], ["C", "2i", 0.2065, 0.3211, 0.224], ["C", "2i", 0.2129, 0.3708, 0.6972], ["H", "2i", 0.1157, 0.1616, 0.3897], ["H", "2i", 0.2471, 0.9102, 0.0483], ["H", "2i", 0.2395, 0.5115, 0.0669], ["H", "2i", 0.2541, 0.5623, 0.5409], ["H", "2i", 0.3721, 0.2026, 0.1937], ["O", "2i", 0.4163, 0.1275, 0.8972], ["N", "2i", 0.0371, 0.9219, 0.0392], ["Cl", "2i", 0.4583, 0.1726, 0.6376]], "relaxed_in": "r²SCAN+rVV10", "starting_structure": "a measured one from the Crystallography Open Database"}, "values": {"r²SCAN_gap_without_the_coupling_eV": 3.13, "r²SCAN_gap_with_the_coupling_eV": 3.13, "valence_top_at": "zone-boundary point k = (0, 0, 0.5)", "conduction_bottom_at": "zone-boundary point k = (0, 0.5, −0.5)", "valence_spin_splitting_meV": 0, "valence_spin_splitting_coefficient_α_eV_Å": 0, "conduction_spin_splitting_meV": 0, "conduction_spin_splitting_coefficient_α_eV_Å": 0}, "ground_state": {"method": "r²SCAN+rVV10", "program": "dft", "energy_above_hull_meV_per_atom": 313, "magnetic_order": "none"}, "notes_on_the_results": {"notes": ["Without the coupling, neither edge is a threefold level that lies clear of the other bands, so no split-off energy is given.", "The remaining notes are on the crystal's structure and ground state.", "Its volume ends 7% smaller than in the measured structure from which it began. The calculation leaves out thermal and zero-point expansion."]}, "run_times": {"this_property": ["r²SCAN single point, 2 runs (30 atoms): 5 s (32 k-points) and 13 s (128 k-points) on 16 vCPUs (AMD EPYC).", "r²SCAN single point with band energies, 3 runs (30 atoms, 32 k-points): from 6 s (bands at 15 k-points) to 12 s (bands at 133 k-points) on 16 vCPUs (AMD EPYC), summing to 28 s.", "r²SCAN+SOC single point with band energies (30 atoms, 32 k-points, with a search for the band edges over many further k-points): 20 s on 16 vCPUs (AMD EPYC).", "Together these used 18 vCPU-minutes."]}}